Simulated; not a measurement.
{"formula": "Pd3Pt4Sn", "space_group": "Pmma", "property": "orbital make-up of the electronic states", "method": {"name": "r²SCAN, with Löwdin's projections of the states", "program": "our DFT code", "known_error": "In our tests on 61 crystals, our DFT code and VASP agreed within 0.05 eV on a centre and 1 point on a share nine times in ten, but another choice of orbitals often changes a share by 10 to 60% of itself, and typically moves a centre by 0.1 eV, or by 0.3 for an early metal's d and 0.7 for a metal's p."}, "notes": ["Our DFT code projects the states on free atoms' orbitals, made orthogonal by Löwdin's method, and our own script averages over energy, so counts and shares are approximate.", "A shell's centre is the mean energy of the middle 80% of its filled states, over all its element's atoms, and its marks are the means around their 10% and 90% points. Its count includes its share of the bonds, so a formally empty shell has one too.", "Energies are from the Fermi level, and states are counted down to −12 eV, or −17 for Sn 5s and Sn 5p. A shell may have gaps between its marks, so its centre is a mean and needn't be a level. Weight in a distant band can pull a mark far out, and the centre too.", "Densities of states are of both spins, and are converged to about 5%, except beside narrow peaks and in dips. Those at the Fermi level are averaged over about 0.1 eV, so beside a steep edge they take in its tail.", "The rest of the states lies in shells that aren't named, such as most elements' outer s, or in no orbital, as between the atoms. Most metals' empty p shells aren't projected on, so their neighbours' counts and shares take in part of that weight.", "These states are calculated without spin–orbit coupling, which would split Pt 5d and Sn 5p."], "structure": {"cell": {"a": 9.225, "b": 5.575, "c": 4.863}, "sites": [["Pd", "2a", 0, 0, 0], ["Pd", "2e", 0.25, 0, 0.3196], ["Pd", "2f", 0.25, 0.5, 0.3246], ["Pt", "4h", 0, 0.2483, 0.5], ["Pt", "4k", 0.25, 0.2434, 0.8166], ["Sn", "2b", 0, 0.5, 0]], "relaxed_in": "r²SCAN", "starting_structure": "a calculated one from the Alexandria database"}, "values": {"filled_shells": {"Pd 4d": {"electrons_per_atom": 9.3, "centre_eV": -2.75, "lower_mark_eV": -5.2, "upper_mark_eV": -0.6}, "Pt 5d": {"electrons_per_atom": 9.0, "centre_eV": -3.08, "lower_mark_eV": -5.4, "upper_mark_eV": -0.6}, "Sn 5s": {"electrons_per_atom": 1.3, "centre_eV": -8.64, "lower_mark_eV": -10.1, "upper_mark_eV": -2.6}, "Sn 5p": {"electrons_per_atom": 2.6, "centre_eV": -4.75, "lower_mark_eV": -6.9, "upper_mark_eV": -1.5}}, "states_at_the_fermi_level_per_eV_per_atom": 0.89, "mean_states_per_eV_per_atom_in_ranges_from_the_fermi_level": {"−1.5 to 0 eV": 1.35, "−0.3 to 0 eV": 1.3, "0 to 0.3 eV": 0.68, "0 to 1.5 eV": 0.43}, "shares_at_the_fermi_level_percent": {"Pt 5d": 52, "Pd 4d": 37, "Sn 5p": 3, "Sn 5s": 2, "the rest": 7}, "states_at_the_fermi_level_per_eV_per_atom_of_its_element": {"Pd 4d": 0.87, "Pt 5d": 0.93, "Sn 5s": 0.11, "Sn 5p": 0.2}}, "ground_state": {"method": "r²SCAN", "program": "our DFT code", "energy_above_hull_meV_per_atom": 41, "magnetic_order": "none"}, "notes_on_the_results": {"notes": ["Within 1.5 eV of the Fermi level the density of states, per eV and atom and averaged over about 0.1 eV, is highest (1.55) at −0.45 eV. Within 1.5 eV of the Fermi level it is lowest (0.25) at the upper end of that range."]}, "run_times": {"this_property": ["Our DFT code, r²SCAN single point with density of states (16 atoms, 196 k-points, 1,176-point k-mesh for the density of states): 86 s on 16 vCPUs (Intel Xeon)."]}}